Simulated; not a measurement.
{"formula": "La2FeRuAs2O2", "space_group": "P-4m2", "property": "magnetic ground state among collinear orders", "method": {"name": "r²SCAN", "program": "dft", "known_error": "On metals of V to Ni other than oxides and halides in our tests, it told rightly whether a magnet has a net moment or is an antiferromagnet in 82 of 96, made strong magnets' net moments 14% too large on average, and gave moments to 13 of 22 that have no magnetic order. Its competing phases and elements may have used any of our builds. Put on one zero, their energies agreed within 0.13 meV per atom in nine of ten, but about one magnetic run in fifty ended in another state."}, "notes": ["The moments are spins alone, and a site's is that within a sphere whose radius is about 0.4 of its atom's shortest bond.", "Plain r²SCAN's moments in the antiferromagnetic metals that we tested were about right where the measured ones are large, but 1 to 2 μB too high where those are about 2 μB or less. Plain r²SCAN also gives moments, small or large, to many metals that have no magnetic order."], "caution": "Some of these results are doubtful; see the notes after them.", "values": {"magnetic_order": "antiferromagnetic", "kind_of_order_is_decided_in_this_method": true, "net_moment_μB_per_formula_unit": 0.0, "site_moments_μB": {"Fe": [2.7, -2.7]}, "list_of_orders": [{"order": "the ground state's order (spins opposed in all of the Fe–Fe pairs at 4.05 Å and all at 8.78 Å)", "energy_meV_per_magnetic_atom": -296}, {"order": "spins opposed in all of the Fe–Fe pairs at 4.05 Å and none at 8.78 Å", "energy_meV_per_magnetic_atom": -286}, {"order": "spins opposed in half of the Fe–Fe pairs at 4.05 Å and none at 8.78 Å", "energy_meV_per_magnetic_atom": -155}, {"order": "spins opposed in half of the Fe–Fe pairs at 4.05 Å and all at 8.78 Å", "energy_meV_per_magnetic_atom": -150}, {"order": "parallel spins on Fe with Ru opposed", "energy_meV_per_magnetic_atom": 0}]}, "structure": {"cell": {"a": 4.076, "c": 8.727}, "sites": [["La", "2g", 0, 0.5, 0.36], ["Fe", "1a", 0, 0, 0], ["Ru", "1b", 0.5, 0.5, 0], ["As", "2g", 0, 0.5, 0.8492], ["O", "1c", 0.5, 0.5, 0.5], ["O", "1d", 0, 0, 0.5]], "relaxed_in": "r²SCAN", "starting_structure": "a calculated one from the Alexandria database"}, "ground_state": {"method": "r²SCAN", "program": "dft", "energy_above_hull_meV_per_atom": 40}, "notes_on_the_results": {"notes": ["By their coarse meshes of k-points, the list's energies can be several meV off.", "Spins are opposed in all of the Fe–Fe pairs at 4.08 Å and in none at 5.76 Å. The spins form alternating (111) layers, 2.7 Å apart.", "This is the lowest state found from 14 collinear starts. The list's distances and energies, per Fe, are from rougher runs with fewer k-points, on the structure relaxed from parallel spins. With the two compared states relaxed and with the full k-points, this state lies 289 meV per Fe below parallel spins. The list leaves out further states, from +0.2 up.", "The ground state's bands, in r²SCAN, touch or overlap only slightly, and that functional can close a real gap."]}}